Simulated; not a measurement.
{"formula": "SrRh2Ga3", "space_group": "Cmcm", "property": "plasma frequency and Fermi velocity", "method": {"name": "r²SCAN", "program": "The DFT code and BoltzTraP2 26.3.1", "known_error": "In our tests on 28 metals, its plasma frequencies missed the measured ones by 13% in the median and were mostly too high, most of all in the magnets Fe and FeSn, at 1.7 and 2.6 times the measured."}, "notes": ["BoltzTraP2 interpolated the bands from 1053 irreducible k-points. The sums over the Fermi surface are at 300 K, without spin–orbit coupling. The plasma frequency is Drude's, unscreened. All electrons are taken to have one mean free path λ, which isn't calculated. Correlations that make electrons heavier are left out."], "values": {"plasma_frequency_eV": 3.6, "rms_fermi_velocity_1e5_m_per_s": 5.02, "resistivity_times_mean_free_path_1e-16_ohm_m2": 20.4, "lowest_plasma_frequency_eV": 3.26, "highest_plasma_frequency_eV": 3.92, "resistivity_times_mean_free_path_along_best_axis_1e-16_ohm_m2": 17.6, "resistivity_times_mean_free_path_along_worst_axis_1e-16_ohm_m2": 24.2}, "structure": {"cell": {"a": 10.182, "b": 7.77, "c": 5.659}, "sites": [["Sr", "4c", 0, 0.1597, 0.25], ["Rh", "8e", 0.3006, 0, 0], ["Ga", "4c", 0, 0.5653, 0.25], ["Ga", "8g", 0.1917, 0.7816, 0.25]], "relaxed_in": "r²SCAN", "starting_structure": "a calculated one from the Open Quantum Materials Database"}, "ground_state": {"method": "r²SCAN", "program": "dft", "energy_above_hull_meV_per_atom": 0, "magnetic_order": "none"}, "notes_on_the_results": {"notes": ["The plasma frequency is 3.92 eV along b, 3.60 along a and 3.26 along c, with a root mean square of 3.60. On their own k-mesh, these sums have 0.37 states per eV and atom at the Fermi level.", "The resistivity times λ is 17.6 × 10⁻¹⁶ Ω m² along b, 20.5 along a and 24.2 along c, with a harmonic mean of 20.4."]}, "run_times": {"this_property": ["r²SCAN single point with band energies, 7 runs (12 atoms, 192 k-points): from 12 s (bands at 64 k-points) to 44 s (bands at 1,053 k-points) on 16 vCPUs (AMD EPYC), summing to 3.1 min.", "BoltzTraP2, band interpolation and Boltzmann transport, 4 runs (12 atoms, 6 bands): from 4 s (64 irreducible k-points) to 9 s (1,053 irreducible k-points) on 4 vCPUs (AMD EPYC), summing to 24 s.", "Together these used 51 vCPU-minutes."]}}